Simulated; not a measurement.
{"formula": "Pt3AgAu2", "space_group": "P-3m1", "property": "orbital make-up of the electronic states", "method": {"name": "r²SCAN, with Löwdin's projections of the states", "program": "our DFT code", "known_error": "In our tests on 61 crystals, our DFT code and VASP agreed within 0.05 eV on a centre and 1 point on a share nine times in ten, but another choice of orbitals often changes a share by 10 to 60% of itself, and typically moves a centre by 0.1 eV, or by 0.3 for an early metal's d and 0.7 for a metal's p."}, "notes": ["Our DFT code projects the states on free atoms' orbitals, made orthogonal by Löwdin's method, and our own script averages over energy, so counts and shares are approximate.", "A shell's centre is the mean energy of the middle 80% of its filled states, over all its element's atoms, and its marks are the means around their 10% and 90% points. Its count includes its share of the bonds, so a formally empty shell has one too.", "Energies are from the Fermi level, and states are counted down to −12 eV. A shell may have gaps between its marks, so its centre is a mean and needn't be a level. Weight in a distant band can pull a mark far out, and the centre too.", "Densities of states are of both spins, and are converged to about 5%, except beside narrow peaks and in dips. Those at the Fermi level are averaged over about 0.1 eV, so beside a steep edge they take in its tail.", "The rest of the states lies in shells that aren't named, such as most elements' outer s, or in no orbital, as between the atoms. Most metals' empty p shells aren't projected on, so their neighbours' counts and shares take in part of that weight.", "These states are calculated without spin–orbit coupling, which would split Au 5d and Pt 5d."], "values": {"filled_shells": {"Pt 5d": {"electrons_per_atom": 9.1, "centre_eV": -2.77, "lower_mark_eV": -5.6, "upper_mark_eV": -0.7}, "Ag 4d": {"electrons_per_atom": 9.8, "centre_eV": -4.43, "lower_mark_eV": -5.9, "upper_mark_eV": -2.3}, "Au 5d": {"electrons_per_atom": 9.7, "centre_eV": -4.23, "lower_mark_eV": -6.4, "upper_mark_eV": -1.5}}, "states_at_the_fermi_level_per_eV_per_atom": 0.43, "mean_states_per_eV_per_atom_in_ranges_from_the_fermi_level": {"−1.5 to 0 eV": 1.2, "−0.3 to 0 eV": 0.49, "0 to 0.3 eV": 0.42, "0 to 1.5 eV": 0.34}, "shares_at_the_fermi_level_percent": {"Pt 5d": 72, "Au 5d": 6, "Ag 4d": 2, "the rest": 20}, "states_at_the_fermi_level_per_eV_per_atom_of_its_element": {"Pt 5d": 0.62, "Ag 4d": 0.047, "Au 5d": 0.084}}, "structure": {"cell": {"a": 2.814, "c": 14.177}, "sites": [["Pt", "1a", 0, 0, 0], ["Pt", "2d", "1/3", "2/3", 0.3345], ["Ag", "1b", 0, 0, 0.5], ["Au", "2d", "1/3", "2/3", 0.8331]], "relaxed_in": "r²SCAN", "starting_structure": "a calculated one from the Open Quantum Materials Database"}, "ground_state": {"method": "r²SCAN", "program": "our DFT code", "energy_above_hull_meV_per_atom": 27, "magnetic_order": "none"}, "notes_on_the_results": {"notes": ["Within 1.5 eV of the Fermi level the density of states, per eV and atom and averaged over about 0.1 eV, is highest (1.68) at −0.75 eV. Within 1.5 eV of the Fermi level it is lowest (0.29) at the upper end of that range."]}, "run_times": {"this_property": ["Our DFT code, r²SCAN single point with density of states (6 atoms, 588 k-points, 3,645-point k-mesh for the density of states): 12 s on 16 vCPUs (AMD EPYC)."]}}